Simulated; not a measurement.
{"formula": "LiAg2Bi3S6", "space_group": "C2/m", "property": "spin–orbit splittings at the band edges", "method": {"name": "r²SCAN with spin–orbit coupling", "program": "dft", "known_error": "In our tests on 11 semiconductors with no atom heavier than tellurium, r²SCAN's split-off energies were typically 5% under the measured ones (in Carrier and Wei, arXiv:cond-mat/0403409), while its gaps are usually too narrow, and its spin splittings have had only one test against measurement (Sakano et al., arXiv:1205.3005)."}, "notes": ["The bands, and so the gap, were made self-consistent with spin–orbit coupling, with no atom moved.", "The crystal has an inversion, which with time reversal keeps every level twofold, so no band's spins are split.", "Coordinates of k are in the reciprocal axes of the conventional cell.", "The remaining notes are on the crystal's structure and ground state.", "r²SCAN puts Cu's and Ag's filled d levels too high, so such a compound's gap is typically 0.6 to 1.1 eV too narrow, and can close.", "With spin–orbit coupling a gap in r²SCAN is usually too narrow, so it needn't be nearer the real one than the gap without."], "values": {"r²SCAN_gap_without_the_coupling_eV": 0.88, "r²SCAN_gap_with_the_coupling_eV": 0.48, "valence_top_at": "near k = (0.98, 0.23, −0.5)", "conduction_bottom_at": "zone-boundary point k = (1, 0, −0.5)", "valence_spin_splitting_meV": 0, "valence_spin_splitting_coefficient_α_eV_Å": 0, "conduction_spin_splitting_meV": 0, "conduction_spin_splitting_coefficient_α_eV_Å": 0}, "structure": {"cell": {"a": 17.256, "b": 4, "c": 7.82, "beta": 101.2}, "sites": [["Li", "2a", 0, 0, 0], ["Ag", "4i", 0.3331, 0, 0.6724], ["Bi", "2c", 0, 0, 0.5], ["Bi", "4i", 0.3339, 0, 0.1696], ["S", "4i", 0.1608, 0, 0.081], ["S", "4i", 0.167, 0, 0.5703], ["S", "4i", 0.4971, 0, 0.2418]], "relaxed_in": "r²SCAN", "starting_structure": "a calculated one from the Alexandria database"}, "ground_state": {"method": "r²SCAN", "program": "dft", "energy_above_hull_meV_per_atom": 8, "magnetic_order": "none"}, "notes_on_the_results": {"notes": ["Without the coupling, neither edge is a threefold level that lies clear of the other bands, so no split-off energy is given."]}, "run_times": {"this_property": ["r²SCAN+SOC single point with band energies (12 atoms, 60 k-points, with a search for the band edges over many further k-points): 14 s on 16 vCPUs (Intel Xeon)."]}}